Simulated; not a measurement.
{"material": "amorphous C₃₅B₃₀N₁₉Si₁₆ at 2.620 g/cm³", "nominal_atomic_percent": {"B": 30.0, "C": 35.0, "N": 19.0, "Si": 16.0}, "how_its_cells_were_made": "Learned potentials (NEPs) cooled 6 melts of about 100 atoms (starting temperature 3800 to 4500 K) at 8.4 to 160 K/ps, at the stated density. Of several coolings of each, the amorphous one of lowest energy was annealed by the learned potential PET-MAD. The amorphous ones were 6 from NEP89. VASP, in r²SCAN+rVV10 without spin, then relaxed each glass's atoms at 0 K. Springs hindered gas molecules from forming while it was hot. The density is an input. So fast a quench leaves far more dangling bonds than a real film has, and the composition may really crystallise or unmix.", "cell": "Number 3 of 6. One cell's values scatter about the glass's.", "atoms_in_the_cell": {"B": 29, "C": 34, "N": 19, "Si": 16}, "structure": {"method": "A learned potential's quench, last relaxed in r²SCAN+rVV10 by our DFT code.", "cubic_cell_side_angstrom": 9.694, "positions_angstrom": {"B": [[8.02, 0.8, 8.65], [8.34, 3.91, 7.04], [5.95, 3.64, 7.28], [1.44, 9.07, 9.69], [1.1, 2.54, 1.27], [2.56, 8.42, 2.55], [0.1, 5.79, 6.27], [2.63, 3.32, 2.71], [3.79, 1.12, 3.61], [2.51, 6.97, 6.66], [1.75, 7.98, 5.35], [1.16, 7.32, 7.94], [5.75, 4.41, 2.29], [6.17, 6.09, 0.24], [4.61, 8.95, 2.01], [9.2, 2.13, 0.65], [0.22, 9.51, 2.34], [2.34, 6.62, 8.94], [7.47, 7.31, 8.27], [4.97, 3.21, 4.66], [7.7, 2.76, 2.32], [9.14, 8.65, 7.77], [1.19, 2.22, 5.45], [8.58, 0.79, 6.02], [0.78, 4.02, 2.25], [3.75, 7.26, 9.69], [0.58, 4.22, 4.42], [7.88, 4.92, 5.05], [9.63, 5.25, 1.52]], "C": [[2.09, 1.2, 1.69], [9.51, 2.86, 4.94], [0.62, 2.64, 9.39], [7.04, 7.4, 9.66], [2.5, 1.76, 3.07], [0.3, 8.1, 9.07], [5.6, 5.68, 4.32], [5.21, 5.73, 1.6], [1.89, 4.36, 3.57], [8.69, 8.33, 4.48], [3.74, 7.7, 1.59], [3.13, 5.69, 6.07], [0.0, 2.04, 3.63], [4.67, 5.85, 0.09], [4.56, 6.64, 3.82], [9.1, 9.59, 4.78], [7.13, 3.82, 8.07], [5.42, 4.31, 3.81], [7.33, 1.81, 5.77], [3.97, 4.77, 6.23], [1.38, 1.56, 4.03], [8.01, 7.78, 7.09], [9.39, 2.73, 2.31], [0.23, 0.56, 3.75], [9.13, 0.57, 7.51], [1.77, 7.54, 3.82], [4.71, 3.61, 6.33], [3.12, 8.38, 6.07], [1.59, 9.45, 1.55], [9.35, 5.46, 4.77], [0.94, 7.16, 6.43], [4.55, 6.71, 2.34], [8.16, 3.22, 5.61], [6.73, 6.0, 5.02]], "N": [[3.55, 3.49, 1.52], [8.15, 1.26, 0.32], [3.63, 2.93, 8.83], [4.43, 0.98, 7.11], [3.9, 9.36, 3.28], [2.17, 0.21, 8.65], [9.29, 6.52, 2.03], [4.43, 8.36, 8.75], [6.67, 0.36, 8.38], [8.99, 5.02, 0.21], [7.18, 1.52, 2.93], [4.81, 1.79, 4.3], [5.75, 9.5, 1.3], [8.65, 9.0, 1.82], [6.88, 3.71, 1.64], [9.54, 4.75, 7.28], [1.88, 2.21, 6.72], [2.03, 5.22, 9.19], [6.04, 9.04, 4.94]], "Si": [[7.33, 4.55, 0.12], [7.34, 0.4, 1.68], [4.44, 8.37, 4.69], [3.53, 2.42, 7.18], [6.1, 1.34, 7.16], [2.74, 5.95, 4.07], [5.9, 8.84, 9.37], [3.52, 9.28, 7.65], [7.26, 7.77, 5.43], [6.39, 1.04, 4.4], [3.26, 2.08, 0.57], [8.76, 7.59, 0.78], [0.51, 4.42, 8.87], [3.52, 4.46, 0.05], [9.67, 6.98, 3.67], [1.01, 1.41, 8.04]]}}, "density": {"method": "It's an input.", "g_per_cm3": 2.62}, "pressure": {"method": "The static pressure at that density, in r²SCAN+rVV10 by our DFT code.", "known_error": "It was within 1.5 GPa of VASP's in 19 films. It depends on the quench, and isn't a prediction of a deposited film's stress.", "gpa": -0.8}, "thermal_conductivity": {"method": "Calculated by the harmonic theory of Allen and Feldman, in r²SCAN+rVV10 without spin, by our plane-wave PAW DFT code. That relaxed the cell's atoms again at its volume, to 0.003 eV/Å, and found its force constants by perturbation theory, at 500 eV and the k-point (¼, ¼, ¼). They were interpolated to 4×4×4 wavevectors, with the long-ranged forces of the Born charges. A mode's diffusivity sums its couplings to the others by the heat flux, and we gave that sum's delta function a Gaussian's standard deviation of 2.2 meV, which is four spacings of the lower half of the modes. The modes have Bose–Einstein statistics, and the structure is frozen at every temperature. Anharmonicity, the long free paths of sound waves, any electrons' heat and a film's interfaces are left out.", "known_error": "It failed its check, and can read far too low. For 17 films of silicon nitride, silicon and carbon at room temperature, it gave a median 0.7 of the measured value, and 0.4 to 1.0 for eight in ten. It told them apart no better than one constant does. Hydrogenated silicon came out at a third of the measured value, and a bulk diamond-like carbon at under a tenth. Three carbon films read 0.8 to 1.5 at room temperature, and 0.4 to 0.9 at 100 K.", "cautions": ["Some of these results are doubtful; see the notes after them."], "at_300_k_w_per_m_k": 1.42, "along_x_y_and_z_at_300_k_w_per_m_k": [1.43, 1.32, 1.52], "by_temperature_w_per_m_k": {"100 K": 0.446, "150 K": 0.771, "200 K": 1.04, "250 K": 1.26, "300 K": 1.42, "400 K": 1.64, "500 K": 1.78, "600 K": 1.86}, "notes_on_the_results": {"cautions": ["In this cell, halving or doubling the Gaussian changes the value at 100 K by 23%."]}}, "dielectric_response": {"method": "Perturbation theory in r²SCAN+rVV10 by our DFT code, on a shifted 2×2×2 mesh, with the ions' part from the harmonic modes at Γ. One soft mode can dominate that part in a cell.", "known_error": "These weren't checked against measurements, and defect levels in a quenched cell's gap can inflate them. In 16 cells the electronic constant was a median 7% above that of a method in VASP, and the static one 11%.", "electronic_dielectric_constant": 7.24, "static_dielectric_constant": 11.2, "mean_born_charges_e": {"B": 1.45, "C": -1.31, "N": -2.66, "Si": 3.32}}, "run_times": ["r²SCAN+rVV10 relaxation, perturbation theory with a field and Allen–Feldman sums in our DFT code (98 atoms): 429 s on 16 vCPUs (AMD EPYC)."]}